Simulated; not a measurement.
{"formula": "La3Re2O10", "space_group": "C2/m", "property": "band gap and magnetic moments under pressure", "method": {"name": "r²SCAN, from cells of slightly less and more volume with the shape and atoms relaxed, at 0 K", "program": "dft", "known_error": "In our tests of r²SCAN on nine mostly stiff crystals without moments, the gap's dE/d ln V was on average 1.0 eV from the measured one and its dE/dP 7 meV per GPa, though a soft crystal's error per GPa can be many times that, and those tests say nothing of a magnet's slopes."}, "notes": ["The slopes leave out spin–orbit coupling, which can change them.", "The remaining notes are on the crystal's structure and ground state.", "r²SCAN can choose the wrong magnetic order, or give one to a crystal that really has none."], "caution": "Some of these results are doubtful; see the notes after them.", "structure": {"cell": {"a": 7.898, "b": 7.853, "c": 7.134, "beta": 115.21}, "sites": [["La", "2a", 0, 0, 0], ["La", "4h", 0, 0.2581, 0.5], ["Re", "4i", 0.3659, 0, 0.8257], ["O", "4i", 0.0963, 0, 0.7195], ["O", "4i", 0.3289, 0, 0.5294], ["O", "4i", 0.354, 0, 0.096], ["O", "8j", 0.1336, 0.2648, 0.2122]], "relaxed_in": "r²SCAN", "starting_structure": "a measured one from the Crystallography Open Database"}, "values": {"gap_slope_with_pressure_meV_per_GPa": 0.5, "gap_slope_with_log_volume_eV": -0.06, "least_direct_gap_slope_with_log_volume_eV": 0.36, "log_moment_slope_with_log_volume": 0.22, "hydrostatic_bulk_modulus_GPa": 128}, "ground_state": {"method": "r²SCAN", "program": "dft", "energy_above_hull_meV_per_atom": 0, "band_gap_eV": 0.48, "band_gap_with_spin_orbit_eV": 0.45, "magnetic_order": "antiferromagnetic"}, "notes_on_the_results": {"notes": ["With 2% less and more volume (steps of 0.02 in ln V), and the shape and atoms relaxed, in the same magnetic order, the pressure changes by +2.69 and −2.43 GPa, which is a bulk modulus of 128 GPa. Each 1% of volume changes a by 0.29%, b by 0.12% and c by 0.52%, and the angles too.", "The r²SCAN gap changes by +2 meV when squeezed and by −1 meV when stretched, so dE/d ln V is −0.06 eV and dE/dP is 0.5 meV per GPa.", "The least direct gap changes by −7 meV when squeezed and by +7 meV when stretched, so its dE/d ln V is 0.36 eV and its dE/dP is −2.8 meV per GPa.", "The integral of the spin density's size, which is 0.07 μB per atom, changes by −0.47% when squeezed and by +0.42% when stretched, so d ln m/d ln V is 0.22.", "A slope of under 1 eV in the volume is within the method's error, so even its sign is unsure.", "The remaining notes are on the crystal's structure and ground state.", "In r²SCAN, a gap as narrow as this crystal's is often half the real one, or less."]}, "run_times": {"this_property": ["r²SCAN relaxation in a fixed cell, 11 runs (30 atoms, 105 k-points, spin-polarised): from 60 s (4 steps) to 98 s (7 steps) on 16 vCPUs (AMD EPYC), summing to 15 min.", "r²SCAN single point with band energies, 3 runs (30 atoms, 105 k-points, bands at 69 k-points, spin-polarised): 47 s to 2.9 min each on 16 vCPUs, summing to 4.7 min.", "Together these used 5.2 vCPU-hours."]}}